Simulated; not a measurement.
{"formula": "C6H4Cl2O2", "space_group": "P2_1/c", "property": "band gap", "method": {"name": "HSE06, without phonons or spin–orbit coupling, but for the values that name the coupling", "program": "dft", "known_error": "In our tests on crystals of molecules or rare-gas atoms, HSE06's gap was 2 to 4.6 eV narrower than our G₀W₀'s and 3.8 narrower than one measured band gap, though 0.3 above one edge of absorption."}, "notes": ["HSE06's band edges were sought on its k-mesh, at points where the ground state's bands lie at or near their edges, and where its own levels pointed to a narrower gap. So a place that symmetry doesn't fix is usually taken from those bands, and is only rough.", "Coordinates of k are in the reciprocal axes of the conventional cell."], "values": {"band_gap_eV": 4.79, "gap_type": "direct", "valence_top_at": "near k = (0.5, 0.39, 0)", "conduction_bottom_at": "near k = (0.5, 0.39, 0)", "least_direct_gap_eV": 4.79, "band_gap_with_spin_orbit_eV": 4.79}, "structure": {"cell": {"a": 7.187, "b": 9.944, "c": 10.551, "beta": 120.43}, "sites": [["C", "4e", 0.1856, 0.1318, 0.4055], ["C", "4e", 0.1991, 0.0061, 0.3533], ["C", "4e", 0.2307, 0.1453, 0.5491], ["C", "4e", 0.2562, 0.6078, 0.9419], ["C", "4e", 0.2897, 0.0325, 0.6391], ["C", "4e", 0.3024, 0.5934, 0.0872], ["H", "4e", 0.1396, 0.2183, 0.3337], ["H", "4e", 0.2216, 0.2427, 0.5915], ["H", "4e", 0.2825, 0.7394, 0.8143], ["H", "4e", 0.3772, 0.7216, 0.6233], ["O", "4e", 0.2682, 0.7347, 0.9015], ["O", "4e", 0.3603, 0.7029, 0.1755], ["Cl", "4e", 0.1427, 0.5116, 0.674], ["Cl", "4e", 0.3514, 0.0452, 0.8202]], "relaxed_in": "r²SCAN+rVV10", "starting_structure": "a measured one from the Crystallography Open Database"}, "ground_state": {"method": "r²SCAN+rVV10", "program": "dft", "energy_above_hull_meV_per_atom": 238, "band_gap_eV": 3.96, "magnetic_order": "none"}, "notes_on_the_results": {"notes": ["The valence bands are as high at a point near k = (0.48, 0, −0.34), to within 0.01 eV.", "Spin–orbit coupling doesn't change the gap in r²SCAN on this structure, and so is taken not to change HSE06's.", "The remaining notes are on the crystal's structure and ground state.", "Its volume ends 7% smaller than in the measured structure from which it began. The calculation leaves out thermal and zero-point expansion."]}, "run_times": {"this_property": ["HSE06 single point with band energies (56 atoms, 12 k-points, bands at 9 k-points): 53 s on 32 vCPUs (Intel Xeon).", "r²SCAN single point, 2 runs (56 atoms): 14 s (20 k-points) and 50 s (60 k-points) on 16 vCPUs (Intel Xeon).", "r²SCAN single point with band energies, 3 runs (56 atoms, 20 k-points): from 22 s (bands at 39 k-points) to 43 s (bands at 70 k-points) on 16 vCPUs (Intel Xeon), summing to 98 s.", "r²SCAN+SOC single point with band energies (56 atoms, 20 k-points, with a search for the band edges over many further k-points): 45 s on 16 vCPUs (Intel Xeon).", "Together these used 83 vCPU-minutes.", "Of these, the runs added for a study of the band edges with spin–orbit coupling (methods run: r²SCAN, r²SCAN+SOC) used 55 vCPU-minutes.", "A calculation may also rest on runs that weren't added for it."]}}